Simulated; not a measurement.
{"formula": "K2TlBiCl6", "space_group": "R3", "property": "band gap", "method": {"name": "HSE06, without phonons or spin–orbit coupling, but for the values that name the coupling", "program": "dft", "known_error": "In our tests on ten halides of Tl or Pb, HSE06 without spin–orbit coupling missed the measured gap by 0.3 eV on average, either way."}, "notes": ["The change that spin–orbit coupling makes to the gap is from HSE06 made self-consistent with it.", "In our tests on five halides of Tl or Pb, HSE06's gap with the coupling was 0.4 to 1.0 eV narrower than the measured one."], "structure": {"cell": {"a": 7.723, "c": 19.293}, "sites": [["K", "3a", 0, 0, 0], ["K", "3a", 0, 0, 0.4869], ["Tl", "3a", 0, 0, 0.2102], ["Bi", "3a", 0, 0, 0.6999], ["Cl", "9b", 0.008, 0.3872, 0.4389], ["Cl", "9b", 0.0654, 0.6765, 0.2786]], "relaxed_in": "r²SCAN+rVV10", "starting_structure": "a calculated one from the Alexandria database"}, "values": {"band_gap_eV": 3.92, "gap_type": "direct", "valence_top_at": "Γ", "conduction_bottom_at": "Γ", "least_direct_gap_eV": 3.92, "band_gap_with_spin_orbit_eV": 2.65, "gap_type_with_spin_orbit": "indirect, but nearly direct", "least_direct_gap_with_spin_orbit_eV": 2.68}, "ground_state": {"method": "r²SCAN+rVV10", "program": "dft", "energy_above_hull_meV_per_atom": 52, "band_gap_eV": 3.48, "band_gap_with_spin_orbit_eV": 2.24, "magnetic_order": "none"}, "run_times": {"this_property": ["HSE06 single point with band energies, 2 runs (10 atoms, 16 k-points): 10 s (bands at 1 k-point) and 26 s (bands at 2 k-points) on 16 vCPUs (Intel Xeon).", "HSE06+SOC single point with band energies (10 atoms, 16 k-points, bands at 2 k-points): 2.9 min on 16 vCPUs (Intel Xeon).", "Together these used 55 vCPU-minutes."]}}